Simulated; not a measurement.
{"formula": "C38H30Ge2O2Pt", "space_group": "P-1", "property": "Bader charges", "method": {"name": "r²SCAN+rVV10, with Bader's analysis of the density", "program": "our DFT code", "known_error": "In our tests on over 100 crystals, our DFT code's and VASP's mean charges of an element differed by 0.01 e in the median, and by about 0.3 e at most, in perchlorates, where our DFT code's match a calculation with all the electrons."}, "notes": ["Sites are numbered by element in the order of the structure's list, and are given only where an element's atoms differ by 0.05 e or more.", "A Bader charge is not an oxidation state: in a salt it's usually smaller, and in an alloy it also counts how the atoms share the space.", "Our own script averages the atoms' charges, and gives any maximum of the density on a bond between two like atoms of a non-metal or metalloid to those atoms.", "The values leave out spin–orbit coupling."], "caution": "The crystal's structure or ground state is in some doubt; see the notes after the results.", "values": {"mean_charges_e": {"Pt": -0.03, "Ge": 1.29, "H": 0.05, "C": -0.04, "O": -1.16}, "charges_of_unlike_sites_e": {"C1": -0.39, "C2": -0.05, "C3": -0.05, "C4": -0.05, "C5": -0.05, "C6": -0.05, "C7": -0.04, "C8": 1.06, "C9": -0.04, "C10": -0.39, "C11": -0.04, "C12": -0.04, "C13": -0.04, "C14": -0.39, "C15": -0.06, "C16": -0.05, "C17": -0.05, "C18": -0.04, "C19": -0.05}, "mean_basin_volumes_Å3": {"Pt": 27.9, "Ge": 13.9, "H": 6.8, "C": 11.8, "O": 19.5}}, "structure": {"cell": {"a": 8.37, "b": 9.33, "c": 11.227, "alpha": 72.99, "beta": 78.11, "gamma": 66.16}, "sites": [["Pt", "1a", 0, 0, 0], ["Ge", "2i", 0.1756, 0.0985, 0.8065], ["H", "2i", -0.0181, 0.4205, 0.8875], ["H", "2i", 0.0343, 0.3884, 0.5877], ["H", "2i", 0.0243, 0.0684, 0.2541], ["H", "2i", 0.0657, 0.6462, 0.8815], ["H", "2i", 0.1833, 0.5418, 0.5611], ["H", "2i", 0.1517, 0.3954, 0.3079], ["H", "2i", 0.2375, 0.9991, 0.4014], ["H", "2i", 0.2276, 0.3299, 0.0988], ["H", "2i", 0.3199, 0.7322, 0.5548], ["H", "2i", 0.3518, 0.959, 0.5809], ["H", "2i", 0.3671, 0.6391, 0.798], ["H", "2i", 0.3634, 0.2502, 0.4678], ["H", "2i", 0.4206, 0.5922, 0.2872], ["H", "2i", 0.4971, 0.1809, 0.7194], ["H", "2i", 0.4913, 0.8774, 0.949], ["C", "2i", 0.0208, 0.1553, 0.6776], ["C", "2i", 0.0251, 0.6967, 0.4098], ["C", "2i", 0.058, 0.9521, 0.3209], ["C", "2i", 0.1136, 0.4157, 0.8495], ["C", "2i", 0.147, 0.6569, 0.4933], ["C", "2i", 0.1608, 0.5438, 0.8464], ["C", "2i", 0.1793, 0.913, 0.4041], ["C", "2i", 0.1804, 0.7944, 0.0352], ["C", "2i", 0.2246, 0.7647, 0.49], ["C", "2i", 0.2335, 0.2826, 0.8046], ["C", "2i", 0.2767, 0.3039, 0.2868], ["C", "2i", 0.3291, 0.5406, 0.7989], ["C", "2i", 0.3183, 0.2667, 0.17], ["C", "2i", 0.4, 0.9326, 0.7683], ["C", "2i", 0.4013, 0.2823, 0.7552], ["C", "2i", 0.3955, 0.2224, 0.3763], ["C", "2i", 0.444, 0.8955, 0.6512], ["C", "2i", 0.4487, 0.4104, 0.7519], ["C", "2i", 0.4786, 0.1493, 0.1429], ["O", "2i", 0.2877, 0.6695, 0.0565]], "relaxed_in": "r²SCAN+rVV10", "starting_structure": "a measured one from the Crystallography Open Database"}, "ground_state": {"method": "r²SCAN+rVV10", "program": "our DFT code", "energy_above_hull_meV_per_atom": 223, "magnetic_order": "none"}, "notes_on_the_results": {"notes": ["The basins leave out 2% of the cell, where the density is under 0.001 electrons per bohr³.", "The remaining notes are on the crystal's structure and ground state.", "Its volume ends 7% smaller than in the measured structure from which it began. The calculation leaves out thermal and zero-point expansion.", "In our tests on crystals of molecules, so narrow a gap in r²SCAN+rVV10 was typically 25 to 40% narrower than HSE06's."]}, "run_times": {"this_property": ["Our DFT code, r²SCAN+rVV10 single point with Bader charges (73 atoms, 60 k-points): 41 s on 16 vCPUs (AMD EPYC)."]}}